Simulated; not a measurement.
{"step": "NH3* + F* → NH2* + HF*", "face": "NiSi₂(111)", "about": "Part of a network of reactions for the thermal atomic layer deposition of NiSi2 on itself. The slab was cut from the crystal at rev-vdW-DF2's lattice (a = 5.437 Å), and is 10.9 Å thick, with its lowest 50% of atoms held and Si outermost. In rev-vdW-DF2 it had the lowest surface energy of 18 endings of 9 low-index faces that aren't polar, each in its smallest cell, at chemical potentials midway between those of the film's equilibria with its two neighbouring solids. In rev-vdW-DF2's tests of this slab with Cl, CO and an adatom, a finer k-mesh than the energies' moved an energy of adsorption by up to 0.02 eV (2.5%), a wider cell (where the site was the same) by 0.009 eV (1.1%), and more held layers by 0.01 eV (1.2%), where the percentages are of those energies' mean size.", "method": "Plane-wave PAW DFT in our DFT code. rev-vdW-DF2 made the structures and vibrations, from starts that learned potentials proposed, and r²SCAN+rVV10, optB88-vdW and RPBE are single points on those structures. optB88-vdW is close kin to rev-vdW-DF2, so their agreement shows little, and RPBE has no dispersion, so it binds large fragments too weakly. A star marks what is adsorbed. Each fragment is alone in its cell on a clean face, where a film that grows is crowded and rough. Energies are electronic, with no zero-point energy unless they say so. The slab is Ni36Si72, with its lowest 54 atoms held, in a cell of 1.15 nm² by 27.5 Å, with a dipole correction. Its k-mesh is 2×2 shifted for structures and 3×3 shifted for energies, which are extrapolated from a Gaussian smearing of 0.2 eV. Each energy had a search for lower electronic states. rev-vdW-DF2's also tested for a magnet, and the other methods have spin only where it found one. Wavenumbers are with the slab held still, so by the reduced mass the stretch of a bond to one of its atoms is too low, by up to about half where that atom is much the lighter. Reactants and products are each at their lowest found, and apart, from runs that aren't among those timed here. Atoms count as bonded within 1.22 times the sum of their covalent radii plus 0.1 Å, and hollows of different stacking aren't told apart.", "search": "The learned potential PET-MAD began 18 scans and 40 guesses with the bonds half made, and refined the lowest, which it also tried at 24 other places. Another learned potential climbed from 32 copies of the lowest tops. DFT tried 1 of the lowest paths, and a lower one may exist. Moves between sites and conformers are taken to be faster than the step. One calculator jumped between all these structures, which is the likely cause of any warning on its trajectory's energy.", "known_errors": ["Against 15 barriers of small molecules on Ru, Rh, Ir and NiAl, derived from measurements (three are those of functionals that match molecular beams, one of them RPBE), the mean absolute error was 0.41 eV (46% of the mean size) in rev-vdW-DF2, 0.50 (55%) in r²SCAN+rVV10, 0.35 (39%) in optB88-vdW and 0.16 (18%) in RPBE. On average rev-vdW-DF2 put the 7 from the gas 0.56 eV (77%) too low, the 5 splittings on the surface 0.29 eV (31%) too low and the 3 recombinations 0.28 eV (22%) too high. In rev-vdW-DF2, 29 differences between them of over 0.2 eV (0.87 on average) were 58% off, and 86% had the right sign. So rev-vdW-DF2 missed our pass mark (0.2 eV and 25%, with differences under 50% off and 85% right in sign). RPBE met it. Trends between faces are barely tested. No measured case had a halogen, a precursor or a large ligand, or was on Mo or a silicide.", "A random 162 steps were searched again on PET-MAD alone, about three times as hard and from another seed. In rev-vdW-DF2 its top was over 0.1 eV lower (about 14% of a typical barrier) in 24, and that much higher in 11. Only 10 of the lower ones were converged saddles that lead to the products, and those were at most 0.5 eV lower.", "As a test of the program alone, VASP made r²SCAN+rVV10 single points on the same structures for 1099 steps of smaller fragments without spin. Its barriers differed from our DFT code's by a mean 0.004 eV (0.6% of their mean size), and by at most 0.03."], "outcome": "In DFT a rough band between a minimum of the reactants and one of the products showed no saddle above both, so the top is the highest minimum on it.", "top_above_the_reactants_eV": {"rev-vdW-DF2": 0.99, "r²SCAN+rVV10": 1.18, "optB88-vdW": 0.98, "RPBE": 0.98, "range": "0.20 eV, 19% of their mean size (0.20 eV without RPBE)"}, "reaction_energy_eV": {"rev-vdW-DF2": 1.34, "r²SCAN+rVV10": 1.52, "optB88-vdW": 1.33, "RPBE": 1.22, "range": "0.30 eV, 22% of their mean size (0.19 eV without RPBE)", "signs": "agree"}, "rates": {"about": "By transition-state theory, at kT/h over the highest in free energy of the top and the two sides, with no tunnelling, diffusion or count of equivalent paths. Where two fragments meet, a constant is per site, and is to be multiplied by both coverages. The adsorbate's atoms vibrate harmonically on a rigid slab, with imaginary modes and those under 50 cm⁻¹ raised to that, which understates the entropy of what is loosely bound.", "°C": [200, 300, 400], "forward": {"rev-vdW-DF2_zero_point_change_to_the_top_eV": -0.07, "rev-vdW-DF2_prefactor_over_the_top_at_300_°C_per_s": "9.9e+12", "log10_rate_constant_per_s": {"rev-vdW-DF2": [1.5, 3.9, 5.7], "r²SCAN+rVV10": [-0.4, 2.4, 4.3], "optB88-vdW": [1.6, 4.0, 5.7], "RPBE": [2.8, 5.0, 6.2], "range": [3.2, 2.6, 1.9], "range_without_RPBE": [2.0, 1.6, 1.4]}}, "backward": {"rev-vdW-DF2_zero_point_change_to_the_top_eV": 0.07, "rev-vdW-DF2_prefactor_over_the_top_at_300_°C_per_s": "3.9e+11", "log10_rate_constant_per_s": {"rev-vdW-DF2": [13.0, 13.1, 13.1], "r²SCAN+rVV10": [13.0, 13.1, 13.1], "optB88-vdW": [13.0, 13.1, 13.1], "RPBE": [13.0, 13.0, 12.8], "range": [0.0, 0.1, 0.3], "range_without_RPBE": [0.0, 0.0, 0.0]}}}, "in_rev-vdW-DF2": {"apart": {"NH3*": "N to 1 Si", "F*": "F to 1 Si", "HF*": "no bond to the slab", "NH2*": "N to 1 Si"}, "along_the_path": {"before": {"eV_against_the_top_on_the_structures_mesh": -1.09, "parting_N1–H4_Å": 1.04, "forming_H4–F5_Å": 2.19, "bonded": "N to 1 Si; F to 1 Si"}, "top": {"eV_against_the_top_on_the_structures_mesh": 0.0, "parting_N1–H4_Å": 1.57, "forming_H4–F5_Å": 1.0, "bonded": "N to 1 Si"}, "after": {"eV_against_the_top_on_the_structures_mesh": 0.0, "parting_N1–H4_Å": 1.57, "forming_H4–F5_Å": 1.0, "bonded": "N to 1 Si"}}, "at_the_top": {"bonds_to_the_slab_Å": {"N1–Si(s)": [1.79]}, "own_bonds_Å": {"N1–H2": 1.03, "N1–H3": 1.03, "H4–F5": 1.0}, "bader_charge_e": -0.79, "bader_charges_e": {"N1": -1.43, "H2": 0.37, "H3": 0.37, "H4": 0.66, "F5": -0.77}, "work_function_eV": {"clean": 4.74, "with_it": 4.7}, "largest_move_of_a_slab_atom_Å": 0.05, "wavenumbers_cm-1": "26 65 112 121 321 352 536 723 818 1082 1091 1505 2502 3339 3424", "structure_Å": "N1 0.00 0.00 1.81; H2 0.72 -0.60 2.24; H3 -0.90 -0.22 2.25; H4 0.41 1.47 2.18; F5 0.69 2.42 2.36; Si(s) -0.03 -0.14 0.02"}}, "notes": ["In rev-vdW-DF2, r²SCAN+rVV10, optB88-vdW, RPBE the top lies below the reactants or the products, so the barrier is only the rise to the higher of those."], "notes_on_the_results": {"doubts": ["The minimum just after the top lies 0.36 eV below the products apart, so the way back from there is that much higher."]}, "run_times": ["a search for a fragment's poses with the learned potential PET-MAD (112 atoms): 342 s on 16 vCPUs (AMD EPYC).", "a search for a step's saddles with the learned potential PET-MAD (113 atoms): 2,171 s on 16 vCPUs (AMD EPYC).", "rev-vdW-DF2 search for a saddle and its ends in our DFT code, with the learned potential PET-MAD choosing the steps (113 atoms): 823 s on 16 vCPUs (AMD EPYC).", "rev-vdW-DF2 relaxation of a slab in our DFT code (108 atoms): 33 s on 16 vCPUs (AMD EPYC).", "rev-vdW-DF2 single point on a slab in our DFT code, with a search for lower electronic states, 3 runs (108 to 113 atoms): 26 to 473 s each on 16 vCPUs (AMD EPYC, Intel Xeon).", "r²SCAN+rVV10 single point on a slab in our DFT code, with a search for lower electronic states, 2 runs (108 to 113 atoms): 128 to 463 s each on 16 vCPUs (AMD EPYC, Intel Xeon).", "optB88-vdW single point on a slab in our DFT code, with a search for lower electronic states, 2 runs (108 to 113 atoms): 47 to 48 s each on 16 vCPUs (AMD EPYC).", "RPBE single point on a slab in our DFT code, with a search for lower electronic states, 2 runs (108 to 113 atoms): 45 to 46 s each on 16 vCPUs (AMD EPYC).", "searches for saddles and their ends with a learned potential, and not DFT (113 atoms): 30 s on one shared H100.", "rev-vdW-DF2 force constants of an adsorbate by finite differences in our DFT code (113 atoms): 467 s on 16 vCPUs (AMD EPYC)."]}